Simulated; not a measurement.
{"property": "binding energies and charge levels of a defect pair", "host": "α-quartz SiO₂", "formula": "SiO2", "space_group": "P3_221", "defect": "Al on a site of Si next to N on a site of O", "symbol": "Al_Si–N_O", "method": "The defects' values and the gaps are calculated by DFT, and not measured. The main ones are the hybrid HSE06's, with PBE0's and r²SCAN's beside them where those were obtained. The program is the DFT code, a plane-wave PAW code, at 420 eV, with one mean-value k-point in each supercell. In every functional the cell is held at r²SCAN's lattice, and the host's sites and the distances between them are r²SCAN's. At each charge r²SCAN relaxed many starts in the small cell (sites, bonds made or broken, spins and random moves), and the best of those in the main cell. HSE06 then relaxed the best few at the charges that might be stable, with further starts where a carrier might settle on one atom. PBE0, whose gap is wider, relaxed HSE06's lowest states again. Charged cells have Kumagai and Oba's correction (Phys. Rev. B 89, 195205), by our own code, with the static permittivity. Band edges are the perfect crystal's in the same functional, a hybrid's from a coarse mesh plus r²SCAN's change to a fine one, and they aren't shifted to the measured gap. As a check of the size, r²SCAN's lowest structures were relaxed again in the large cell. There is no spin–orbit coupling, dispersion term or vibrational energy. Each run's spin is collinear and fixed. Open shells with no net spin were tried only on dangling bonds in a covalent crystal, or where some moments had turned over by themselves. Holes on separate anions were mostly tried only with parallel spins, so their net spin is undecided.", "known_error": "Against 60 measured levels of pairs, most of them in Si and none a deep one in an oxide, this method's HSE06 missed by 0.09 eV on average and by at most 0.42, so close levels or spins may be in the wrong order, and 14 of the 60 came out metastable or at or beyond a band's edge. Against 18 measured binding energies HSE06 missed by 0.21 eV on average and by at most 0.74, nearly always binding too strongly. Other functionals' values weren't checked against measurements. Levels in wide-gap oxides and nitrides are probably less sure, since they move with the share of exact exchange. The large cell moved about 95% of r²SCAN's levels and bindings by 0.09 eV or less, though it tends to move a layered host's further. Searching 61 defects again, with three times the random moves, found a lower state in HSE06 for 5 of them, by 0.2 to 0.5 eV, and at 7 of 183 stable charges.", "definitions": "The two parts are nearest neighbours of their kinds of site, and an interstitial lies beside its partner or on an atom beside it. A binding energy is the separate parts' energy less the pair's, so it's positive where they attract. At a fixed charge the parts share it in the cheapest way that their counted states allow, which may leave a hole (h⁺) or an electron (e⁻) to the crystal. At a given Fermi level each has its own stable charge, and electrons come and go at that level. A neutral defect is the lowest of its neutral state and its charged ones with their carriers given to the crystal, at the band's edge or self-trapped. Each charge has the lowest sites, shape and spin that were found for it, so a level may join states on unlike sites. Levels are thermodynamic. Stable charges, structures and unlabelled values are HSE06's. A level at or just beyond an edge is of a localised state, and may lie inside the real gap, above all where HSE06's is too narrow. Another functional's values are for the same charges, from its own valence band, and may lie outside its own gap. They're left out where no such state was obtained in it, or its lowest isn't counted. A state isn't counted if a carrier has over 30% of its weight spread on the far half of the atoms, so shallow, hydrogen-like levels are missing, and such a donor or acceptor shows as charged across the gap. Nor is one in which the host breaks down at an extreme charge, by joining its anions with more holes than the parts bring or by further atoms leaving their sites, though most that have a milder charge's shape do count, as do most pairs with v_O at +2. Such states weren't searched in full. A state's energy is its cell's less the perfect cell's, with its electrons exchanged at the valence band's top and no reservoir for its atoms. Its nearest atoms are in Å from its middle. An atom's moment is the spin in its share of the cell, which can be a neighbour's dangling bond's. A small v is a vacancy.", "notes_with_values_in_HSE06_unless_they_name_another_method": ["Some of these results are doubtful; see the notes after them."], "band_gap_eV": {"HSE06": 7.78, "PBE0": 8.55, "r2SCAN": 6.6}, "binding_energies": {"at_fixed_charge": [{"reaction": "Al_Si(+1) + N_O(+1) → Al_Si–N_O(+2)", "doubt": "Undecided, since in HSE06 it would move by +0.5 eV with the rearranged states that aren't counted.", "binding_eV": {"HSE06": 2.26, "PBE0": 2.28, "r2SCAN": 1.03, "r2SCAN_in_the_large_cell": 1.03}}, {"reaction": "Al_Si(0) + N_O(+1) → Al_Si–N_O(+1)", "binding_eV": {"HSE06": 1.79, "PBE0": 1.8, "r2SCAN": 1.12, "r2SCAN_in_the_large_cell": 1.14}}, {"reaction": "Al_Si(0) + N_O(0) → Al_Si–N_O(0)", "binding_eV": {"HSE06": 1.6, "PBE0": 1.61, "r2SCAN": 1.19, "r2SCAN_in_the_large_cell": 1.19}}, {"reaction": "Al_Si(-1) + N_O(0) → Al_Si–N_O(-1)", "binding_eV": {"HSE06": -0.18, "PBE0": -0.18, "r2SCAN": -0.2, "r2SCAN_in_the_large_cell": -0.21}}, {"reaction": "Al_Si(-1) + N_O(-1) → Al_Si–N_O(-2)", "binding_eV": {"HSE06": -2.04, "PBE0": -2.04, "r2SCAN": -2.02, "r2SCAN_in_the_large_cell": -2.02}}], "by_fermi_level_in_HSE06": [{"fermi_level": "the valence band's top", "reaction": "Al_Si(+1) + N_O(+1) → Al_Si–N_O(+2)", "doubt": "Undecided, since in HSE06 it would move by +1.4 eV with the rearranged states that aren't counted.", "binding_eV": {"HSE06": 2.26}}, {"fermi_level": "mid-gap", "reaction": "Al_Si(-1) + N_O(-1) → Al_Si–N_O(-1) + e⁻", "binding_eV": {"HSE06": -0.33}}, {"fermi_level": "the conduction band's bottom", "reaction": "Al_Si(-1) + N_O(-1) → Al_Si–N_O(-2)", "binding_eV": {"HSE06": -2.04}}], "between_neutral_defects_in_HSE06": {"binding_eV": {"HSE06": 1.6}, "with_their_carriers_in_the_crystal": []}, "further_apart_in_r2SCAN": {"charge": -2, "about": "Some pairings beyond nearest neighbours, on the nearest pair's kinds of site, each relaxed once at its spin, with no search. A negative energy means that it's bound more strongly.", "pairings": [{"sites_apart_Å": 3.53, "energy_above_the_nearest_pair_eV": {"r2SCAN": -1.13}}, {"sites_apart_Å": 3.53, "energy_above_the_nearest_pair_eV": {"r2SCAN": -1.1}}, {"sites_apart_Å": 3.62, "energy_above_the_nearest_pair_eV": {"r2SCAN": -1.28}}]}}, "stable_charges_in_HSE06": [2, 1, 0, -1, -2], "charge_transition_levels": [{"transition": "(+2/+1)", "above_valence_band_eV": {"HSE06": 0.65, "PBE0": 1.04, "r2SCAN": -0.28, "r2SCAN_in_the_large_cell": -0.28}, "below_conduction_band_in_HSE06_eV": 7.14}, {"transition": "(+1/0)", "above_valence_band_eV": {"HSE06": 1.51, "PBE0": 1.9, "r2SCAN": 0.45, "r2SCAN_in_the_large_cell": 0.47}, "below_conduction_band_in_HSE06_eV": 6.27}, {"transition": "(0/-1)", "above_valence_band_eV": {"HSE06": 3.1, "PBE0": 3.5, "r2SCAN": 2.24, "r2SCAN_in_the_large_cell": 2.25}, "below_conduction_band_in_HSE06_eV": 4.68}, {"transition": "(-1/-2)", "above_valence_band_eV": {"HSE06": 5.61, "PBE0": 6.01, "r2SCAN": 4.72, "r2SCAN_in_the_large_cell": 4.72}, "below_conduction_band_in_HSE06_eV": 2.18}], "parts_alone": {"Al_Si": {"stable_charges_in_HSE06": [1, 0, -1], "charge_transition_levels": [{"transition": "(+1/0)", "above_valence_band_eV": {"HSE06": 0.18, "PBE0": 0.56, "r2SCAN": -0.19, "r2SCAN_in_the_large_cell": -0.17}, "below_conduction_band_in_HSE06_eV": 7.6}, {"transition": "(0/-1)", "above_valence_band_eV": {"HSE06": 1.32, "PBE0": 1.71, "r2SCAN": 0.85, "r2SCAN_in_the_large_cell": 0.85}, "below_conduction_band_in_HSE06_eV": 6.46}]}, "N_O": {"stable_charges_in_HSE06": [1, 0, -1], "charge_transition_levels": [{"transition": "(+1/0)", "above_valence_band_eV": {"HSE06": 1.32, "PBE0": 1.71, "r2SCAN": 0.52, "r2SCAN_in_the_large_cell": 0.52}, "below_conduction_band_in_HSE06_eV": 6.47}, {"transition": "(0/-1)", "above_valence_band_eV": {"HSE06": 3.74, "PBE0": 4.14, "r2SCAN": 2.9, "r2SCAN_in_the_large_cell": 2.91}, "below_conduction_band_in_HSE06_eV": 4.04}]}}, "states": [{"method": "HSE06", "charge": 4, "stable_for_fermi_levels_eV": null, "net_spin_μB": 2, "structure": "One Si lies between the sites, with 3 O at 1.56 to 1.69 Å and 1 N at 1.96 Å. One Al lies between the sites, with 5 O at 1.68 to 2.19 Å. One N lies 0.41 Å from a 2-fold site of O, with 1 O at 1.12 Å and 1 Si at 1.96 Å. One O lies between the sites, with 1 N at 1.12 Å, 7 O at 2.68 to 3.34 Å, 1 Si at 2.71 Å and 1 Al at 3.36 Å. A 2-fold site of O is empty, 3.22 Å from the Si, 4.88 Å from the Al and 2.82 Å from the N. A 4-fold site of Si is empty, 1.61 Å from the Si, 4.64 Å from the Al and 1.76 Å from the N. A 4-fold site of Si is empty, 3.52 Å from the Si, 1.69 Å from the Al and 1.78 Å from the N. Its largest moments, in μB, are 0.75 on O, 0.47 on N, 0.40 on O and 0.17 on O.", "energy_eV": {"HSE06": 285.939}, "of_which_Kumagai_Oba_correction_eV": 4.999}, {"method": "HSE06", "charge": 3, "stable_for_fermi_levels_eV": null, "net_spin_μB": 1, "structure": "One Si lies between the sites, with 3 O at 1.56 to 1.69 Å and 1 N at 1.95 Å. One Al lies between the sites, with 4 O at 1.70 to 1.96 Å. One N lies 0.46 Å from a 2-fold site of O, with 1 O at 1.12 Å and 1 Si at 1.95 Å. One O lies between the sites, with 1 N at 1.12 Å, 6 O at 2.64 to 3.17 Å, 1 Si at 2.69 Å and 1 Al at 3.09 Å. A 2-fold site of O is empty, 3.22 Å from the Si, 4.68 Å from the Al and 2.86 Å from the N. A 4-fold site of Si is empty, 1.61 Å from the Si, 4.43 Å from the Al and 1.79 Å from the N. A 4-fold site of Si is empty, 3.50 Å from the Si, 1.41 Å from the Al and 1.79 Å from the N. Its largest moments, in μB, are 0.46 on N and 0.41 on O.", "energy_eV": {"HSE06": 284.613}, "of_which_Kumagai_Oba_correction_eV": 2.784}, {"method": "HSE06", "charge": 2, "stable_for_fermi_levels_eV": [0.0, 0.65], "net_spin_μB": 0, "structure": "One Al lies between the sites, with 3 O at 1.67 to 1.90 Å and 1 N at 1.99 Å. One N lies 0.32 Å from a 2-fold site of O, with 1 O at 1.20 Å, 1 Si at 1.87 Å and 1 Al at 1.99 Å. One O lies between the sites, with 1 N at 1.20 Å, 2 Si at 2.56 to 3.23 Å, 1 Al at 2.59 Å and 7 O at 2.87 to 3.07 Å. A 2-fold site of O is empty, 3.08 Å from the Al, 2.36 Å from the N and 1.35 Å from the O. A 4-fold site of Si is empty, 1.47 Å from the Al, 1.52 Å from the N and 1.42 Å from the O. The two empty sites are 1.62 Å apart.", "energy_eV": {"HSE06": 284.277}, "of_which_Kumagai_Oba_correction_eV": 1.291, "nearest_atoms": ["Al 0.11 0.76 1.54", "N -0.39 0.91 -0.38", "O 0.08 -0.04 -0.93", "O 1.72 0.31 1.40", "O -0.97 -0.50 1.86", "Si -1.56 1.83 -1.53", "O -0.48 2.16 2.67", "Si 1.51 -2.89 -1.52"], "next_state_found": {"method": "HSE06", "higher_by_eV": {"HSE06": 0.3}, "net_spin_μB": 2, "structure": "One O lies between the sites, with 1 N at 1.22 Å, 1 Al at 2.58 Å, 3 Si at 2.60 to 3.35 Å and 7 O at 2.79 to 3.07 Å. One Al lies between the sites, with 3 O at 1.67 to 1.88 Å and 1 N at 2.01 Å. One N lies 0.32 Å from a 2-fold site of O, with 1 O at 1.22 Å, 1 Si at 1.85 Å and 1 Al at 2.01 Å. A 2-fold site of O is empty, 1.37 Å from the O, 3.08 Å from the Al and 2.40 Å from the N. A 4-fold site of Si is empty, 1.42 Å from the O, 1.46 Å from the Al and 1.56 Å from the N. The two empty sites are 1.62 Å apart. Its largest moments, in μB, are 0.98 on O and 0.82 on N."}}, {"method": "HSE06", "charge": 1, "stable_for_fermi_levels_eV": [0.65, 1.51], "net_spin_μB": 1, "structure": "One Al lies between the sites, with 3 O at 1.67 to 1.95 Å and 1 N at 1.93 Å. One N lies 0.44 Å from a 2-fold site of O, with 1 O at 1.33 Å, 1 Si at 1.82 Å and 1 Al at 1.93 Å. A 4-fold site of Si is empty, 1.37 Å from the Al and 1.31 Å from the N. Those two atoms are 1.93 Å apart. Its largest moments, in μB, are 0.66 on N and 0.27 on O.", "energy_eV": {"HSE06": 284.923}, "of_which_Kumagai_Oba_correction_eV": 0.341, "nearest_atoms": ["Al 0.93 -0.14 -0.41", "N -0.81 0.59 0.00", "O -1.17 -0.19 1.01", "O 1.74 -0.11 1.04", "O 0.25 -1.54 -1.10", "Si -1.75 1.48 -1.28", "O 2.26 0.30 -1.77"], "next_state_found": {"method": "HSE06", "higher_by_eV": {"HSE06": 0.4}, "net_spin_μB": 1, "structure": "One Al lies between the sites, with 3 O at 1.67 to 2.05 Å and 1 N at 1.96 Å. One N lies 0.95 Å from a 2-fold site of O, with 1 O at 1.33 Å, 1 Si at 1.82 Å and 1 Al at 1.96 Å. A 4-fold site of Si is empty, 1.24 Å from the Al and 1.16 Å from the N. Those two atoms are 1.96 Å apart. Its largest moments, in μB, are 0.68 on N and 0.25 on O."}}, {"method": "HSE06", "charge": 0, "stable_for_fermi_levels_eV": [1.51, 3.1], "net_spin_μB": 2, "structure": "One N lies on a 2-fold site of O, with 1 Si at 1.77 Å and 1 Al at 1.94 Å. One Al lies 0.36 Å from a 4-fold site of Si, with 3 O at 1.69 to 1.70 Å and 1 N at 1.94 Å. Those two atoms are 1.94 Å apart. Its largest moments, in μB, are 1.79 on N.", "energy_eV": {"HSE06": 286.431}, "of_which_Kumagai_Oba_correction_eV": 0, "nearest_atoms": ["N -0.65 -0.29 0.66", "Al 0.65 0.29 -0.66", "O 2.09 0.48 0.20", "O 0.50 -0.99 -1.77", "O -0.16 1.71 -1.12", "Si -2.23 -0.10 1.43"], "next_state_found": {"method": "HSE06", "higher_by_eV": {"HSE06": 0.05}, "net_spin_μB": 2, "structure": "One Al lies on a 4-fold site of Si, with 3 O at 1.69 to 1.70 Å and 1 N at 1.92 Å. One N lies on a 2-fold site of O, with 1 Si at 1.77 Å and 1 Al at 1.92 Å. Those two atoms are 1.92 Å apart. Its largest moments, in μB, are 1.80 on N."}}, {"method": "HSE06", "charge": -1, "stable_for_fermi_levels_eV": [3.1, 5.61], "net_spin_μB": 1, "structure": "One N lies on a 2-fold site of O, with 1 Si at 1.68 Å and 1 Al at 1.83 Å. One Al lies on a 4-fold site of Si, with 3 O at 1.73 Å and 1 N at 1.83 Å. Those two atoms are 1.83 Å apart. Its largest moments, in μB, are 0.89 on N.", "energy_eV": {"HSE06": 289.532}, "of_which_Kumagai_Oba_correction_eV": 0.365, "nearest_atoms": ["N -0.50 -0.35 0.69", "Al 0.50 0.35 -0.69", "Si -2.07 -0.03 1.18", "O -0.12 1.84 -1.31", "O 2.09 0.60 -0.07", "O 0.47 -0.84 -1.95"]}, {"method": "HSE06", "charge": -2, "stable_for_fermi_levels_eV": [5.61, 7.78], "net_spin_μB": 0, "structure": "One Al lies on a 4-fold site of Si, with 1 N at 1.75 Å and 3 O at 1.76 to 1.78 Å. One N lies 0.45 Å from a 2-fold site of O, with 1 Si at 1.60 Å and 1 Al at 1.75 Å. Those two atoms are 1.75 Å apart.", "energy_eV": {"HSE06": 295.138}, "of_which_Kumagai_Oba_correction_eV": 1.45, "nearest_atoms": ["Al 0.31 -0.79 0.22", "N -0.31 0.79 -0.22", "Si -1.17 1.12 -1.52", "O 1.96 -0.74 0.81", "O 0.33 -2.04 -1.03", "O -0.63 -1.55 1.52"], "next_state_found": {"method": "HSE06", "higher_by_eV": {"HSE06": 0.03}, "net_spin_μB": 0, "structure": "One N lies 0.37 Å from a 2-fold site of O, with 1 Si at 1.60 Å and 1 Al at 1.75 Å. One Al lies on a 4-fold site of Si, with 1 N at 1.75 Å and 3 O at 1.77 Å. Those two atoms are 1.75 Å apart."}}], "search": {"charges_tried": [-4, -3, -2, -1, 0, 1, 2, 3, 4], "r2SCAN_relaxations_in_the_small_cell": 464, "r2SCAN_relaxations_in_the_main_cell": 69, "HSE06_relaxations": 34}, "host_crystal": {"lattice": "relaxed in r²SCAN", "primitive_cell_Å": ["4.9208 0.0000 0.0000", "-2.4604 4.2615 0.0000", "0.0000 0.0000 5.4165"], "atoms_Å": ["Si 2.3079 0.0000 3.6110", "Si -1.1539 1.9987 1.8055", "Si 1.3064 2.2628 0.0000", "O -1.0889 3.1153 2.9720", "O 0.3069 1.7608 1.1665", "O 0.7820 3.6469 4.7775", "O 3.2424 0.6146 2.4444", "O 1.3715 1.1462 4.2499", "O 2.7673 2.5007 0.6389"], "static_permittivity_in_r2SCAN_xx_yy_zz": [4.4, 4.4, 4.6], "supercells": {"small": {"atoms": 72, "nearest_image_Å": 10.1}, "main": {"atoms": 144, "nearest_image_Å": 13, "matrix": [[-2, 1, 0], [-2, -3, 0], [2, 1, 2]], "k_point": [0.23, -0.23, -0.25]}, "large": {"atoms": 288, "nearest_image_Å": 16.9}}}, "notes_on_the_results": {"notes_with_values_in_HSE06_unless_they_name_another_method": ["Al_Si–N_O(+2) has more of the host's atoms off their sites than at -2, so its further carriers may be held by the rearranged host as much as by the defect.", "Al_Si–N_O(+2) has a state in which atoms of the host have joined or left their sites, which isn't counted, whether the host or a guest holds the further holes. It would lie under the less positive charges for a Fermi level below 1.12 eV. The state that is given lies 0.48 eV above it.", "Al_Si–N_O(+3) has a state in which atoms of the host have joined or left their sites, which isn't counted, whether the host or a guest holds the further holes. It would lie under the less positive charges for a Fermi level below 1.05 eV.", "Al_Si–N_O(+4) has a state in which atoms of the host have joined or left their sites, which isn't counted, whether the host or a guest holds the further holes. It would lie under the less positive charges for a Fermi level below 0.48 eV."]}, "run_times": ["search of many r²SCAN relaxations, four at a time, in the small cell, 11 runs (72 atoms): 634 to 4,062 s each on 16 vCPUs (AMD EPYC, Intel Xeon).", "r²SCAN relaxation, in the main cell, 73 runs: 29 to 333 s each on 8 vCPUs (AMD EPYC, Intel Xeon).", "HSE06 band edges, in the primitive cell (9 atoms): 14 s on 32 vCPUs (AMD EPYC).", "r²SCAN band edges, in the primitive cell, 2 runs (9 atoms): 5 to 16 s each on 32 vCPUs (AMD EPYC).", "HSE06 relaxation, in the main cell, 35 runs: 5 to 22 s each on one H100.", "r²SCAN relaxation, in the large cell: 27 s on 32 vCPUs (AMD EPYC).", "r²SCAN relaxation, in the large cell, 5 runs: 5 to 9 s each on one H100.", "PBE0 relaxation, in the main cell, 6 runs: 5 to 9 s each on one H100.", "PBE0 band edges, in the primitive cell (9 atoms): 12 s on 32 vCPUs (AMD EPYC)."]}